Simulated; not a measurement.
{"formula": "Pd2AuAs", "space_group": "Cmcm", "property": "electric field gradients and quadrupole couplings", "method": {"name": "r²SCAN", "program": "dft", "known_error": "These runs use's own PAW data, which differ from the ground state's."}, "notes": ["The gradients are for atoms at rest. Vzz is the tensor's principal value of largest size. A coupling is the size of eQVzz/h, for the isotope's tabulated quadrupole moment Q (Stone, IAEA, INDC(NDS)-0833, 2021).", "Spin–orbit coupling is left out, which can move the gradients at and beside Au. In our tests it moved some heavy elements' by next to nothing, and Bi's in Bi₂Se₃ by over half."], "caution": "Some of these results are doubtful; see the notes after them.", "structure": {"cell": {"a": 3.371, "b": 10.567, "c": 7.289}, "sites": [["Pd", "8f", 0, 0.1356, 0.042], ["Au", "4c", 0, 0.4646, 0.25], ["As", "4c", 0, 0.7449, 0.25]], "relaxed_in": "r²SCAN", "starting_structure": "a calculated one from the Alexandria database"}, "values": {"sites": {"Pd": {"Vzz_1e21_V_per_m2": null}, "Au": {"Vzz_1e21_V_per_m2": 8.7, "asymmetry": 0.43, "Vzz_axis": "along b (towards a neighbouring As)", "isotope": "197Au", "quadrupole_coupling_size_MHz": 115, "highest_NQR_line_MHz": 59.3}, "As": {"Vzz_1e21_V_per_m2": -9.5, "asymmetry": 0.43, "isotope": "75As", "quadrupole_coupling_size_MHz": 71.5, "highest_NQR_line_MHz": 36.8}}}, "ground_state": {"method": "r²SCAN", "program": "dft", "energy_above_hull_meV_per_atom": 59, "magnetic_order": "none"}, "notes_on_the_results": {"notes": ["In 10²¹ V/m², Vzz comes out as −2.55 (asymmetry 0.02) at Pd. That isn't given as a value, since it's what is left of large parts that cancel, on which our codes have disagreed.", "At Au, a coarser mesh of k-points changes the gradient by 5%.", "By Löwdin's projections in the DFT code, Au's d orbitals hold 9.73 electrons, and dxy + dx²−y² − (dxz + dyz)/2 − dz² is +0.03, with z along the axis of Vzz. These counts move charge from anions to cations, so they compare only between sites with like neighbours, and to about 0.03 electron. A positive imbalance makes Vzz more positive, but uneven p orbitals, which aren't counted, often outweigh it.", "The gradient at Au is less sure than the known error says. Those of linear gold(I) were 11 to 38% too small, and those of square-planar gold(III) up to 1.9 mm/s off, most of all where the measured one is near zero.", "At As, a coarser mesh of k-points may change the gradient by up to a quarter, or by 0.04 × 10²¹ V/m² where it is small.", "The remaining notes are on the crystal's structure and ground state.", "Started from a learned potential's guess instead, DFT relaxes the crystal into another form, with space group Cmcm and 16.81 Å³ per atom, which is 13 meV per atom lower, and which the energy above the hull doesn't count."]}, "run_times": {"this_property": ["r²SCAN single point with electric field gradients (8 atoms, 3,072 k-points): 67 s on 4 vCPUs (Intel Xeon).", "r²SCAN single point with electric field gradients on a coarser k-mesh as a check (8 atoms, 1,500 k-points): 2.0 min on 4 vCPUs (Intel Xeon).", "r²SCAN single point (8 atoms, 750 k-points): 44 s on 4 vCPUs (Intel Xeon).", "Together these used 16 vCPU-minutes."]}}